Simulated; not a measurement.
{"formula": "Cr2O2ClF", "space_group": "Pmm2", "property": "Bader charges", "method": {"name": "r²SCAN+U+rVV10 (U = 1 eV on Cr), with Bader's analysis of the density", "program": "our DFT code", "known_error": "In our tests on over 100 crystals, our DFT code's and VASP's mean charges of an element differed by 0.01 e in the median, and by about 0.3 e at most, in perchlorates, where our DFT code's match a calculation with all the electrons."}, "notes": ["Sites are numbered by element in the order of the structure's list, and are given only where an element's atoms differ by 0.05 e or more.", "A Bader charge is not an oxidation state: in a salt it's usually smaller, and in an alloy it also counts how the atoms share the space.", "Our own script averages the atoms' charges, and gives any maximum of the density on a bond between two like atoms of a non-metal or metalloid to those atoms.", "The remaining notes are on the crystal's structure and ground state.", "In our tests on oxides, the gap in r²SCAN with a U missed measured ones by 0.5 eV on average, and was about as often too wide as too narrow.", "r²SCAN+U+rVV10 can choose the wrong magnetic order, or give one to a crystal that really has none."], "caution": "The crystal's structure or ground state is in some doubt; see the notes after the results.", "values": {"mean_charges_e": {"Cr": 1.86, "O": -1.22, "Cl": -0.56, "F": -0.72}, "charges_of_unlike_sites_e": {"Cr1": 1.93, "Cr2": 1.79}, "mean_basin_volumes_Å3": {"Cr": 8.1, "O": 11.8, "Cl": 25.8, "F": 14.3}}, "structure": {"cell": {"a": 3.083, "b": 3.871, "c": 6.683}, "sites": [["Cr", "1a", 0, 0, 0], ["Cr", "1d", 0.5, 0.5, 0.2543], ["O", "1b", 0, 0.5, 0.0606], ["O", "1c", 0.5, 0, 0.193], ["Cl", "1b", 0, 0.5, 0.5111], ["F", "1c", 0.5, 0, 0.8197]], "relaxed_in": "r²SCAN+U+rVV10 (U = 1 eV on Cr)", "starting_structure": "a calculated one from the Open Quantum Materials Database"}, "ground_state": {"method": "r²SCAN+U+rVV10", "program": "our DFT code", "energy_above_hull_meV_per_atom": 51, "magnetic_order": "ferromagnetic", "kind_of_order_is_decided_in_this_method": false}, "notes_on_the_results": {"notes": ["The remaining notes are on the crystal's structure and ground state.", "The magnetic order is undecided, since the lowest states are too close to rank with confidence."]}, "run_times": {"this_property": ["Our DFT code, r²SCAN+U+rVV10 single point with Bader charges (6 atoms, 576 k-points, spin-polarised): 83 s on 4 vCPUs (Intel Xeon)."]}}